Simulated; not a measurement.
{"formula": "Nb3Ru5B2", "space_group": "P4/mbm", "property": "surface energy and work function", "of": {"face": "(2 1 0)", "terminations": ["2 B (out of Ru2B2), with Ru at 0.22 Å beneath it as cut", "2 Ru (out of Ru2B2), with Nb at 0.79 Å beneath it as cut"]}, "method": {"name": "r²SCAN on a slab", "program": "dft", "known_error": "In our r²SCAN tests, work functions were 0.2 eV too low on average and up to 0.7 (37 faces of 16 crystals), and five elements' mean surface energies within 21% of measurement; compounds' are untested."}, "notes": ["The surface stress is rough: in our test on one face of a metal, it went from 0.8 to 1.9 N/m with the mesh and the thickness.", "The cut shares one plane's atoms unevenly between the two sides, and a face that ends in a whole plane can have very different values.", "The slab's two sides differ, so its energy and stress are their means, and any pair of numbers is in the order of the terminations.", "The slab is bare and stoichiometric. A learned potential (PET-OMat) chose its cut and starting positions, from which r²SCAN relaxed it, with its middle held. A reconstruction may have been missed, and no other thickness was tried."], "values": {"mean_surface_energy_J_per_m2": 3.13, "work_function_eV": [4.63, 4.39], "mean_tensile_surface_stress_averaged_over_directions_N_per_m": 1.6, "outer_atoms_move_out_from_slab_middle_A": [{"B": -0.3}, {"Ru": -0.31}]}, "structure": {"cell": {"a": 9.407, "c": 2.999}, "sites": [["Nb", "2a", 0, 0, 0], ["Nb", "4g", 0.1762, 0.6762, 0], ["Ru", "2c", 0, 0.5, 0.5], ["Ru", "8j", 0.0713, 0.2184, 0.5], ["B", "4g", 0.3786, 0.8786, 0]], "relaxed_in": "r²SCAN", "starting_structure": "a calculated one from the Materials Project", "slab": {"atoms": 60, "thickness_A": 12.6, "surface_cell": {"a": 3.0, "b": 21.03, "gamma": 90.0}}}, "ground_state": {"method": "r²SCAN", "program": "dft", "energy_above_hull_meV_per_atom": 0, "magnetic_order": "none"}, "notes_on_the_results": {"notes": ["The cut breaks 25.4 Nb–Ru (2.63 to 2.94 Å), 15.9 Ru–Ru (2.73 to 3.06 Å), 12.7 Ru–B (2.18 to 2.20 Å), 9.5 Nb–B (2.69 to 2.85 Å) and 6.3 Nb–Nb (3.47 Å) bonds per nm², for the two new faces together.", "Another cut of this face gives 3.09 J/m², as the mean of its two sides."]}, "run_times": {"this_property": ["The learned potential PET-OMat, first guess at the structure, which DFT may not use (20 atoms): 9 s on 4 vCPUs (AMD EPYC).", "The learned potential PET-OMat, screening and relaxations of candidate slabs, 3 runs (at most 112 atoms): from 53 s (1 face) to 2.5 min (9 faces) on 16 vCPUs (AMD EPYC), summing to 5.3 min.", "r²SCAN relaxation in a fixed cell, 2 runs (cell with vacuum): 1.9 min (40 atoms, 52 k-points, 7 steps) and 3.0 min (60 atoms, 26 k-points, 6 steps) on 16 vCPUs (AMD EPYC).", "r²SCAN relaxation in a fixed cell (40 atoms, 39 k-points, cell with vacuum, 7 steps): 2.5 min on 4 vCPUs (Intel Xeon 6975P-C).", "r²SCAN single point (40 atoms, 114 k-points, cell with vacuum): 6 s on one H100 GPU.", "r²SCAN single point, 3 runs (20 atoms): from 99 s (912 k-points) to 4.4 min (950 k-points) on 4 vCPUs, summing to 8.6 min.", "r²SCAN single point, 2 runs (cell with vacuum): 37 s (40 atoms, 95 k-points) and 98 s (60 atoms, 57 k-points) on 16 vCPUs (AMD EPYC).", "r²SCAN relaxation in a fixed cell, 2 runs (cell with vacuum, 6 steps): 1.9 min (80 atoms, 21 k-points) and 2.8 min (60 atoms, 26 k-points) on 16 vCPUs (AMD EPYC).", "r²SCAN single point, 3 runs: from 42 s (40 atoms, 500 k-points) to 2.9 min (80 atoms, 50 k-points, cell with vacuum) on 16 vCPUs (AMD EPYC), summing to 5.7 min.", "Together these used 6.8 vCPU-hours and 6 s of an H100.", "These runs were for 5 cuts of its faces together."]}}